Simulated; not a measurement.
{"formula": "EuZn2Ge2", "space_group": "P4/nmm", "property": "dilute substitutional solute", "of": {"solute": "As"}, "method": {"name": "r²SCAN supercell, relaxed in a fixed cell and corrected for its strain", "program": "dft", "known_error": "In pure non-magnetic metals, plain r²SCAN missed 22 measured heats of solution by 0.13 eV on average and up to 0.5, 32 changes of volume by 0.6 Å³ and up to 3.8, with transition metals' the worst, and 18 bindings with a vacancy by 0.07 eV and up to 0.2, and all three heats at saturation were 0.3 to 0.7 eV too high; no compound was checked; no magnet was checked in this functional."}, "notes": ["One atom of As took the place of one of Ge or Zn or Eu in an antiferromagnetic supercell of 100 atoms that repeats every 9.6 Å, and the atoms were relaxed in the fixed cell. Each of five unlike sites was calculated.", "An element's sites are numbered in the order in which the structure lists them.", "The remaining notes are on the crystal's structure and ground state.", "r²SCAN puts Eu's filled 4f levels too high, which narrows the gap of a compound of divalent Eu or closes it, and its volume can be 5% too small.", "r²SCAN can choose the wrong magnetic order in a metal."], "caution": "The crystal's structure or ground state is in some doubt; see the notes after the results.", "values": {"replaces": "Ge", "site": ["Ge", "2c", 0.25, 0.25, 0.8649], "heat_of_solution_from_its_element_eV": -0.53, "chemical_potential_of_the_replaced_atom_for_that_heat_from_its_element_eV": -0.06, "heat_of_solution_at_saturation_eV": 0.46, "change_of_volume_Å3_per_solute_atom": 2.8}, "structure": {"origin_choice": 2, "cell": {"a": 4.313, "c": 10.484}, "sites": [["Eu", "2c", 0.25, 0.25, 0.2502], ["Zn", "2a", 0.75, 0.25, 0], ["Zn", "2c", 0.25, 0.25, 0.6328], ["Ge", "2b", 0.75, 0.25, 0.5], ["Ge", "2c", 0.25, 0.25, 0.8649]], "relaxed_in": "r²SCAN", "starting_structure": "a calculated one from the Materials Project"}, "ground_state": {"method": "r²SCAN", "program": "dft", "energy_above_hull_meV_per_atom": 0, "magnetic_order": "antiferromagnetic", "kind_of_order_is_decided_in_this_method": false}, "notes_on_the_results": {"notes": ["Its heat of solution on Ge2 is −0.53 eV, counted from black As (space group Cmce, not its usual form), so dissolving it gives off heat. That is for the growth of the host that favours the solute most, with a chemical potential, counted from the element at 0 K, of −0.06 eV for Ge, in equilibrium with solid Eu₃Zn₄Ge₄ (structure by analogy) and solid Eu₃Zn₈Ge₄ (structure by analogy). The heat would be −0.28 eV on Ge1, 1.13 eV on Zn2, 1.18 eV on Zn1 and 2.03 eV on Eu, in the growth that favours each. So those differences needn't be site preferences. The As prefers the site of Ge2 to that of Zn2 by 1.72 eV where the host is grown poorest in Ge, the site of Ge2 to that of Zn2 by 1.59 eV where it is poorest in Zn, and the site of Ge2 to that of Zn2 by 1.71 eV where it is poorest in Eu. At saturation the heat on Ge2 is 0.46 eV, with chemical potentials, counted from the elements at 0 K, of −0.93 eV for As and 0.00 eV for Ge, in equilibrium with solid EuZn₂As₂ from the Materials Project. The higher the heat at saturation, the less dissolves.", "With the As on Ge2, relaxing moves the nearest atoms: 5 Zn by 0.06 Å outwards on average. The As ends 0.03 Å off the site, and as nearest neighbours has 5 Zn at 2.46 to 2.66 Å. By the cell's stress and the host's bulk modulus, each atom of As would swell the crystal by 2.8 Å³, or 14% of a mean atom's volume. The As has next to no moment.", "On Ge1 the As would change the volume by +2.7 Å³, and has 4 Zn at 2.59 Å and 4 Ge at 3.12 Å. On Zn2 it would change the volume by +11.3 Å³, and has 5 Ge at 2.51 to 2.73 Å. On Zn1 it would change the volume by +10.2 Å³, and has 4 Ge at 2.68 Å and 4 Zn at 3.12 Å. On Eu it would change the volume by +5.7 Å³, ends 1.23 Å off the site, and has 3 Zn at 2.58 to 2.86 Å and 2 Ge at 2.62 Å.", "No site between the atoms was calculated. Each cell was relaxed again after the As had been pushed 0.3 Å off its place, so that no symmetry could hold it. That gained no more than 0.02 eV. A lower form may still have been missed. Zero-point motion and the entropy of vibrations are left out.", "The remaining notes are on the crystal's structure and ground state.", "The magnetic order is undecided, since the lowest states are too close to rank with confidence."]}, "run_times": {"this_property": ["Choice of a supercell: 1 s on 16 vCPUs (Intel Xeon).", "r²SCAN single point, 3 runs (20 atoms, 450 k-points, spin-polarised): 85 s to 4.4 min each on 16 vCPUs, summing to 8.3 min.", "r²SCAN single point, 6 runs (100 atoms, 90 k-points, spin-polarised): 11 to 31 min each on 32 vCPUs, summing to 2.4 h.", "r²SCAN relaxation in a fixed cell, 15 runs (100 atoms, 9 k-points, spin-polarised): from 4.4 min (5 steps) to 13 min (11 steps) on 16 vCPUs, summing to 2.0 h.", "Together these used 112 vCPU-hours.", "Its runs, timed or not, include those on the perfect crystal, but not any shared ones behind its elements' energies and its competing phases."]}}